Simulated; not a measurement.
{"formula": "Ca3In2As4", "space_group": "Pnnm", "property": "point defect", "of": {"defect": "interstitial H"}, "method": {"name": "DD-RSH-CAM supercell at one k-point, with the atoms held where r²SCAN+rVV10 left them after a search in PBEsol, and corrected for its size", "program": "VASP 6.6.1, with our DFT code for the band gap and the permittivities, our DFT code for the step to the valence-band top, and pydefect 0.10.1 for the correction", "known_error": "Hydrogen's levels were 0.13 eV from measured ones on average in eight semiconductors. Any check of this hybrid's levels against measurement, here or in the notes, used r²SCAN's step from the supercell's highest filled level to the valence-band top. None was repeated with the hybrid's own step, which is used here. That step is calculated in our DFT code, and is taken to be the same in VASP."}, "notes": ["Charges from +1 to −3 were calculated, in a supercell of 72 atoms whose images lie 10.9 Å apart. There, at one mean-value k-point, away from Γ, VASP relaxed 18 defect structures with PBEsol, and then, with r²SCAN+rVV10, the best at each charge that the defect held. A relaxation stops, often at its first step in the second functional, once it is predicted to gain under 4 meV more in the first or 8 meV in the second, and that gain is counted. One that runs out of steps may have up to 50 meV left. The size correction (after Kumagai and Oba) uses a static permittivity of 16 to 24 by axis.", "Only its likeliest places were calculated, so a lower one may have been missed. Only the nearest neighbours are listed, so longer bonds may be left out."], "caution": "The crystal's structure or ground state is in some doubt; see the notes after the results.", "structure": {"cell": {"a": 6.606, "b": 16.095, "c": 4.314}, "sites": [["Ca", "2a", 0, 0, 0], ["Ca", "4g", 0.2779, 0.1954, 0], ["In", "4g", 0.14, 0.4117, 0], ["As", "4g", 0.2289, 0.827, 0], ["As", "4g", 0.2576, 0.5708, 0]], "relaxed_in": "r²SCAN+rVV10", "starting_structure": "a calculated one from the Materials Project"}, "values": {"host_band_gap_eV": 0.95, "stable_charges": [1, -1], "transition_levels": [{"charges": "+1/-1", "above_valence_band_eV": 0.72, "below_conduction_band_eV": 0.23}]}, "ground_state": {"method": "r²SCAN+rVV10", "program": "our DFT code", "energy_above_hull_meV_per_atom": 0, "magnetic_order": "none"}, "notes_on_the_results": {"notes": ["VASP then ran DD-RSH-CAM on four of the defect's structures and on the perfect cell, with the atoms held. Those are the states that were stable in r²SCAN or might become so, and the hybrid hasn't tested any other charge. The valence-band top is the perfect cell's highest level, moved by DD-RSH-CAM's own step from its k-point to the true top, and the gap of 0.9 eV is DD-RSH-CAM's by our DFT code. The step from the perfect cell's highest filled level to the valence-band top is 0.36 eV, by two DD-RSH-CAM runs in our DFT code on r²SCAN+rVV10's structures: the perfect supercell at its one k-point, and the crystal's own cell on a k-mesh. Having only one k-point shifts that level, usually downwards through the exact exchange, and counting the step from it cancels that error. DD-RSH-CAM's share of exact exchange falls from 100% at short range to 10% at long range, which is the inverse of the crystal's electronic permittivity, and is half way between at 0.4 Å.", "As the Fermi level rises through the gap, the defect's charge goes from +1 to −1. (+1/−1) lies 0.72 eV above the valence-band top and 0.23 eV below the conduction-band bottom. It takes more than one electron at once (negative U), and there the charge 0 lies 0.22 eV higher by a hydrogen-like estimate.", "Counting from the valence-band top, the study from r²SCAN+rVV10's energies, in HSE06's gap of 0.9 eV, has (+1/−1) at 0.58 eV. That puts (+1/−1) 0.29 eV below HSE06's conduction-band bottom.", "At a charge of +1, it has 1 As at 1.57 Å. At a charge of −1, it has 3 Ca at 2.20 to 2.29 Å.", "In r²SCAN+rVV10 the lowest state at a charge of −1 came from the proton's own structure, and lies 0.57 eV below the best from the other starting structures.", "The remaining notes are on the crystal's structure and ground state.", "Learned potentials relaxed some other structures of this formula and put them higher, and DFT didn't calculate them, so one may still be lower.", "At its size, the gap in r²SCAN+rVV10 is typically 20 to 40% too narrow, by our tests, and can be under half the real one."]}, "run_times": {"this_property": ["Our DFT code, r²SCAN DFPT permittivity and Born charges with their ground state (18 atoms, 84 k-points, further k-points of its own for the field's response): 2.5 min on 16 vCPUs (AMD EPYC).", "Our DFT code, RPA@r²SCAN dielectric matrix at one q-point with its ground state (18 atoms, 2 k-points, 1,913 empty bands, 150 eV screening cutoff): 2.8 min on 16 vCPUs (Intel Xeon).", "Our DFT code, DD-RSH-CAM single point (18 atoms, 32 k-points): 2.8 min on 32 vCPUs (Intel Xeon).", "Our DFT code, DD-RSH-CAM's screened stand-in single point with band energies (18 atoms, 32 k-points, bands at 1 k-point): 2.5 min on 32 vCPUs (Intel Xeon).", "Our DFT code, r²SCAN single point, 2 runs (18 atoms): 15 s (24 k-points) and 22 s (84 k-points) on 4 vCPUs (AMD EPYC).", "Our DFT code, r²SCAN single point with band energies (18 atoms, 48 k-points, bands at 90 k-points): 24 s on 16 vCPUs (AMD EPYC).", "Our DFT code, r²SCAN single point with band energies (18 atoms, 48 k-points, bands at 4 k-points): 20 s on 4 vCPUs (AMD EPYC).", "Our DFT code, HSE06 single point with band energies (18 atoms, 32 k-points, bands at 1 k-point): 1.9 min on 32 vCPUs (Intel Xeon).", "Our DFT code, r²SCAN single point with band energies (18 atoms, 64 k-points, bands at 4 k-points): 21 s on 4 vCPUs (AMD EPYC).", "Our DFT code, r²SCAN DFPT Γ-point phonons, permittivity and Born charges with their ground state (18 atoms, 84 k-points, further k-points of its own for the field's response): 8.8 min on 16 vCPUs (Intel Xeon).", "pydefect, finite-size charge corrections, 24 runs: 2 to 3 s each on 4 vCPUs, summing to 54 s.", "Our DFT code, DD-RSH-CAM single point of the perfect supercell for the step to the valence-band top (72 atoms, 1 k-point): 55 s on 16 vCPUs (Intel Xeon).", "Our DFT code, DD-RSH-CAM single point with band edges for the step to the valence-band top (18 atoms, 48 k-points): 66 s on 16 vCPUs (Intel Xeon).", "Its runs, timed or not, include those on the perfect crystal, and the semilocal search for the defect's structures."]}}